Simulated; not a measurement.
{"formula": "Ca2Rh5InSi2", "space_group": "P4/mbm", "property": "plasma frequency and Fermi velocity", "method": {"name": "r²SCAN", "program": "The DFT code and BoltzTraP2 26.3.1", "known_error": "In our tests on 28 metals, its plasma frequencies missed the measured ones by 13% in the median and were mostly too high, most of all in the magnets Fe and FeSn, at 1.7 and 2.6 times the measured."}, "notes": ["BoltzTraP2 interpolated the bands from 189 irreducible k-points. The sums over the Fermi surface are at 300 K, without spin–orbit coupling. The plasma frequency is Drude's, unscreened. All electrons are taken to have one mean free path λ, which isn't calculated. Correlations that make electrons heavier are left out."], "structure": {"cell": {"a": 9.995, "c": 3.311}, "sites": [["Ca", "4g", 0.1743, 0.6743, 0], ["Rh", "2c", 0, 0.5, 0.5], ["Rh", "8j", 0.0694, 0.217, 0.5], ["In", "2a", 0, 0, 0], ["Si", "4g", 0.376, 0.876, 0]], "relaxed_in": "r²SCAN", "starting_structure": "a calculated one from the Alexandria database"}, "values": {"plasma_frequency_eV": 3.05, "rms_fermi_velocity_1e5_m_per_s": 3.81, "resistivity_times_mean_free_path_1e-16_ohm_m2": 23.2, "lowest_plasma_frequency_eV": 2.23, "highest_plasma_frequency_eV": 4.23, "resistivity_times_mean_free_path_along_best_axis_1e-16_ohm_m2": 11.5, "resistivity_times_mean_free_path_along_worst_axis_1e-16_ohm_m2": 46.9}, "ground_state": {"method": "r²SCAN", "program": "dft", "energy_above_hull_meV_per_atom": 0, "magnetic_order": "none"}, "notes_on_the_results": {"notes": ["The plasma frequency is 2.23 eV in the ab plane and 4.23 along c, with a root mean square of 3.05. On their own k-mesh, these sums have 0.41 states per eV and atom at the Fermi level.", "The resistivity times λ is 46.9 × 10⁻¹⁶ Ω m² in the ab plane and 11.5 along c, with a harmonic mean of 23.2."]}, "run_times": {"this_property": ["r²SCAN single point with band energies, 5 runs (20 atoms, 144 k-points): from 9 s (bands at 36 k-points) to 64 s (bands at 320 k-points) on 16 vCPUs, summing to 3.2 min.", "BoltzTraP2, band interpolation and Boltzmann transport, 3 runs (20 atoms, 9 bands): from 2 s (36 irreducible k-points) to 3 s (189 irreducible k-points) on 4 vCPUs (AMD EPYC), summing to 8 s.", "Together these used 51 vCPU-minutes."]}}